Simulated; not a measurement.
{"formula": "Mn2Cm2O7", "space_group": "Fd-3m", "property": "magnetic ground state among collinear orders", "method": {"name": "r²SCAN+U (U = 1.7 eV on Mn)", "program": "dft", "known_error": "On oxides and halides with a U in our tests, it told rightly whether a magnet has a net moment or is an antiferromagnet in 158 of 184, missed measured ordered moments by 0.3 μB on average, and gave an order to 10 of 11 that really have none."}, "notes": ["The moments are spins alone, and a site's is that within a sphere whose radius is about 0.4 of its atom's shortest bond.", "A label such as O2 counts that element's sites, in the structure's order.", "The values with spin–orbit coupling rest on a further run, with no atom moved and the spins started along c. All the others leave it out.", "Nearly all the compounds of Cm from which the hull is built are copies of like elements' compounds, so a missing competing phase is likelier than usual."], "caution": "Some of these results are doubtful; see the notes after them.", "values": {"magnetic_order": "ferromagnetic", "kind_of_order_is_decided_in_this_method": false, "net_moment_μB_per_formula_unit": 20.0, "magnetisation_T": 1.79, "site_moments_μB": {"Mn": 2.89, "Cm": 6.17, "O2": -0.06}, "with_spin_orbit": {"sizes_of_spin_moments_μB": {"Mn": 2.92, "Cm": 5.97}, "net_spin_moment_μB_per_formula_unit": 19.65}, "without_it_on_the_same_k_points": {"sizes_of_spin_moments_μB": {"Mn": 2.89, "Cm": 6.17}, "net_spin_moment_μB_per_formula_unit": 20.0}, "list_of_orders": [{"order": "parallel spins", "energy_meV_per_magnetic_atom": 0}, {"order": "spins opposed in none of the Mn–Mn pairs at 3.58 Å and 1/4 of the Cm–Mn pairs at 3.58 Å", "energy_meV_per_magnetic_atom": 3.2}, {"order": "spins opposed in none of the Mn–Mn pairs at 3.58 Å and half of the Cm–Mn pairs at 3.58 Å", "energy_meV_per_magnetic_atom": 12.3}, {"order": "Cm opposed to Mn (spins opposed in none of the Mn–Mn pairs at 3.58 Å and all of the Cm–Mn pairs at 3.58 Å)", "energy_meV_per_magnetic_atom": 50}]}, "structure": {"origin_choice": 2, "cell": {"a": 10.128}, "sites": [["Mn", "16c", 0, 0, 0], ["Cm", "16d", 0.5, 0.5, 0.5], ["O", "8b", 0.375, 0.375, 0.375], ["O", "48f", 0.3259, 0.125, 0.125]], "relaxed_in": "r²SCAN+U (U = 1.7 eV on Mn)", "starting_structure": "a guess, made by putting other elements into another crystal's structure, with its cell estimated from like compounds, by learned potentials and a fit to DFT's volumes"}, "ground_state": {"method": "r²SCAN+U", "program": "dft", "energy_above_hull_meV_per_atom": 19}, "notes_on_the_results": {"notes": ["By their coarse meshes of k-points, the list's energies can be several meV off.", "The magnetic order is undecided, since the lowest states are too close to rank with confidence. One of them has a net moment of 13.0 μB per formula unit, and the values are for another.", "This is the lowest state found from 24 collinear starts. The list's distances and energies, per Mn or Cm atom, are from rougher runs with fewer k-points, on the structure relaxed from parallel spins. With the two compared states relaxed and with the full k-points, the best other state lies 2.4 meV per Mn or Cm atom higher. The list leaves out further states, from +12.5 up.", "The Mn ions lie on a symmetry axis and, by a rough count from the net moment, may have their d level partly filled, and no run started from a Jahn–Teller distortion that alternates from ion to ion. So r²SCAN+U could have missed a gap that needs such a distortion, or an order of the orbitals or charges.", "The electrons with a U may settle in several states, and this is the lowest that a search found in this cell.", "It is a half-metal, with its gap in the minority spin.", "The crystal comes out as a metal with its U, which suits insulators: a U favours moments, and an order of charges or orbitals that would open a gap can be missed.", "Spin–orbit coupling takes the ground state's density of states at the Fermi level from 0.02 to 0.05 per eV per atom."]}}